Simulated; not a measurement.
{"formula": "CuSn(SO4)2", "space_group": "P-1", "property": "effective masses", "method": {"name": "r²SCAN without spin–orbit coupling or phonons, as the bare bands' conductivity masses, averaged over each edge's carriers at 300 K", "program": "The DFT code and BoltzTraP2 26.3.1"}, "notes": ["A carrier's mass is the harmonic mean over directions.", "The distance to the next band is the least at one k-point, among the states within 0.1 eV of the edge.", "The moments are held in their order, which a real crystal may have lost at 300 K. Another order, even of nearly the same energy, can halve or double a heavy mass.", "Values are capped at 50 mₑ. A heavier mass is only rough, and the interpolation's noise can make it far too light.", "The remaining notes are on the crystal's structure and ground state.", "r²SCAN binds monovalent Cu in oxides too weakly against divalent Cu and the metal, by about 0.1 eV for each Cu atom in our test against measurement. So it makes Cu₂O unstable against CuO and Cu, though the real one is stable.", "r²SCAN can choose the wrong magnetic order, or give one to a crystal that really has none."], "caution": "Some of these results are doubtful; see the notes after them.", "values": {"electron_mass_mₑ": 20, "electron_masses_by_direction_mₑ": {"at 10° from [110]": 10, "at 17° from the normal to the ab plane": 24, "at 19° from [1−10]": "over 50"}, "electron_density_of_states_mass_mₑ": 11, "effective_density_of_conduction_states_at_300_K_per_cm3": 9.8e+20, "distance_to_the_next_conduction_band_of_its_spin_eV": 2.54, "hole_mass_mₑ": 10, "hole_masses_by_direction_mₑ": {"at 20° from [1−10]": 5.9, "at 15° from c": 12, "at 23° from a": 28}, "hole_density_of_states_mass_mₑ": 6.8, "effective_density_of_valence_states_at_300_K_per_cm3": 4.4e+20, "distance_to_the_next_valence_band_of_its_spin_eV": 0.44}, "structure": {"cell": {"a": 4.687, "b": 4.789, "c": 7.61, "alpha": 76.24, "beta": 72.5, "gamma": 61.76}, "sites": [["Cu", "1a", 0, 0, 0], ["Sn", "1h", 0.5, 0.5, 0.5], ["S", "2i", 0.2755, 0.2395, 0.2388], ["O", "2i", 0.0032, 0.2531, 0.17], ["O", "2i", 0.1943, 0.1701, 0.4449], ["O", "2i", 0.2932, 0.547, 0.1933], ["O", "2i", 0.4022, 0.0256, 0.8325]], "relaxed_in": "r²SCAN", "starting_structure": "a calculated one from the Alexandria database"}, "ground_state": {"method": "r²SCAN", "program": "dft", "energy_above_hull_meV_per_atom": 81, "magnetic_order": "antiferromagnetic"}, "notes_on_the_results": {"notes": ["Electrons: 10.4 mₑ at 10° from [110], 24.2 at 17° from the normal to the ab plane and 86 at 19° from [1−10], with a harmonic mean of 20.1. Their density-of-states mass, with all bands and valleys, is 11.5 mₑ. At the edge's own wavevector, the next band of its spin lies 2.86 eV higher. Among the states within 0.1 eV of the edge, that vertical distance falls to about 2.54 eV.", "The gap of these bands, 1.29 eV, is well under HSE06's, 3.89, but HSE06 can overstate the gaps of such compounds, so either may be the nearer.", "The magnetic cell is twice as large as the crystal's primitive cell. That folds the bands, so the next band can be the same one, brought from another wavevector.", "The remaining notes are on the crystal's structure and ground state.", "The crystal's relaxation began in space group R-3 with 12 atoms in the primitive cell, and didn't keep that symmetry.", "Without a U, the gap in r²SCAN of a compound with moments on an open d shell can be several times too narrow."], "on_the_method": {"known_error": "We have no test on magnets or on bands as narrow as its electrons' and holes', whose masses depend strongly on the functional, and whose real carriers often hop as small polarons."}}, "run_times": {"this_property": ["r²SCAN single point with band energies, 4 runs (24 atoms, 144 k-points, spin-polarised): from 38 s (bands at 101 k-points) to 63 s (bands at 320 k-points) on 16 vCPUs (AMD EPYC), summing to 3.4 min.", "BoltzTraP2, band interpolation and Boltzmann transport (24 atoms, 6 bands, 308 irreducible k-points): 5 s on 4 vCPUs (Intel Xeon).", "Together these used 55 vCPU-minutes."]}}